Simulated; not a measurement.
{"formula": "MgB2", "space_group": "P6/mmm", "property": "relaxed structure and ground state", "method": {"name": "LDA", "program": "dft", "in_general": "The crystal is relaxed with density functional theory in a plane-wave PAW code, using LDA, the local density approximation, with spin. DFT starts from a learned potential's guess (PET-MAD or PET-OMat) where that lies near the starting structure, and from the starting structure too where the guess goes far. A few collinear magnetic orders are tried wherever a moment survives, and the relaxation keeps the starting symmetry unless such an order lowers it. All this is at 0 K, for perfectly ordered crystals, without zero-point energy, spin–orbit coupling, a Hubbard U or long-range dispersion forces.", "caveats": ["Its PAW files were made for PBE, and in tests two programs' LDA formation energies typically differed by 0.01 eV per atom, and by 0.02 in oxides."]}, "structure": {"cell": {"a": 3.035, "c": 3.455}, "sites": [["Mg", "1a", 0, 0, 0], ["B", "2d", "1/3", "2/3", 0.5]], "relaxed_in": "LDA", "starting_structure": "a measured one from the Crystallography Open Database", "before_relaxation": {"space_group": "P6/mmm", "cell": {"a": 3.085, "c": 3.523}, "sites": [["Mg", "1a", 0, 0, 0], ["B", "2d", "1/3", "2/3", 0.5]]}}, "values": {"volume_Å3_per_atom": 9.19, "density_g_per_cm3": 2.77, "formation_energy_eV_per_atom": -0.15, "band_gap_eV": 0.0, "magnetic_order": "none"}, "measured": ["Measured at an unlisted temperature: a = 3.085 Å and c = 3.523 Å (J. Appl. Chem. USSR, engl. trans. 44, 970, 1971; COD 1000026). The relaxed volume is 5.1% smaller."], "notes_on_the_results": {"notes": ["Relaxed MgB₂: space group P6/mmm, 3 atoms in the primitive cell, 9.19 Å³ per atom, 2.77 g/cm³", "Neighbours: Mg has 12 B at 2.46 Å and 6 Mg at 3.04 Å. B has 3 B at 1.75 Å and 6 Mg at 2.46 Å.", "Formation energy: −0.150 eV per atom, from hcp Mg (space group P6_3/mmc) and α-rhombohedral B (space group R-3m).", "Magnetism: no moments survive from a start with parallel spins.", "Band gap (LDA): none, so it is a metal. The density of states at the Fermi level, averaged over about 0.1 eV, is 0.23 per eV per atom."]}, "run_times": {"this_calculation": ["LDA single point, 3 runs (3 atoms): from 1 s (448 k-points, spin-polarised) to 1 s (1,440 k-points, light settings) on 4 vCPUs (Intel Xeon), summing to 3 s.", "LDA relaxation, 2 runs (3 atoms): 3 s (1,584 k-points, 5 steps) and 24 s (9,196 k-points, 4 steps) on 4 vCPUs (Intel Xeon).", "LDA single point with band energies (3 atoms, 1,859 k-points, bands at 538 k-points): 2 s on 4 vCPUs (Intel Xeon).", "Together these used 2.1 vCPU-minutes."]}}